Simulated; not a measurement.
{"formula": "Cs2HfSe3", "space_group": "Cmcm", "property": "orbital make-up of the electronic states", "method": {"name": "r²SCAN+rVV10, with Löwdin's projections of the states", "program": "our DFT code", "known_error": "In our tests on 61 crystals, our DFT code and VASP agreed within 0.05 eV on a centre and 1 point on a share nine times in ten, but another choice of orbitals often changes a share by 10 to 60% of itself, and typically moves a centre by 0.1 eV, or by 0.3 for an early metal's d and 0.7 for a metal's p."}, "notes": ["Our DFT code projects the states on free atoms' orbitals, made orthogonal by Löwdin's method, and our own script averages over energy, so counts and shares are approximate.", "A shell's centre is the mean energy of the middle 80% of its filled states, over all its element's atoms, and its marks are the means around their 10% and 90% points. Its count includes its share of the bonds, so a formally empty shell has one too.", "Energies are from the valence-band top, and states are counted down to −17 eV. A shell may have gaps between its marks, so its centre is a mean and needn't be a level. Weight in a distant band can pull a mark far out, and the centre too.", "The shares of the highest filled and the lowest empty state are means over any states that are degenerate with them. Those within 0.3 eV can differ, since a flatter band nearby can outweigh that state.", "The rest of the states lies in shells that aren't named, such as most elements' outer s, or in no orbital, as between the atoms. Most metals' empty p shells aren't projected on, so their neighbours' counts and shares take in part of that weight.", "The empty d shell of Cs isn't projected on, so the other atoms' shares take in part of that weight.", "These states are calculated without spin–orbit coupling, which would split Cs 5p, Hf 5d and Se 4p.", "The remaining notes are on the crystal's structure and ground state.", "The gap in r²SCAN+rVV10 is typically 20 to 30% too narrow, by our tests."], "values": {"filled_shells": {"Cs 5p": {"electrons_per_atom": 6.0, "centre_eV": -8.24, "lower_mark_eV": -8.6, "upper_mark_eV": -8.0}, "Hf 5d": {"electrons_per_atom": 2.7, "centre_eV": null, "lower_mark_eV": null, "upper_mark_eV": -1.2}, "Se 4p": {"electrons_per_atom": 4.9, "centre_eV": -1.67, "lower_mark_eV": -3.2, "upper_mark_eV": -0.5}}, "shares_within_0.3_eV_of_the_valence_band_top_percent": {"Se 4p": 92, "Hf 5d": 5, "the rest": 3}, "shares_within_0.3_eV_of_the_conduction_band_bottom_percent": {"Hf 5d": 75, "Se 4p": 9, "the rest": 15}, "shares_of_the_highest_filled_state_percent": {"Se 4p": 94, "Hf 5d": 4, "the rest": 2}, "shares_of_the_lowest_empty_state_percent": {"Hf 5d": 76, "Se 4p": 6, "the rest": 18}}, "structure": {"cell": {"a": 12.976, "b": 9.509, "c": 7.082}, "sites": [["Cs", "8g", 0.1535, 0.1633, 0.25], ["Hf", "4c", 0, 0.5805, 0.25], ["Se", "4c", 0, 0.8399, 0.25], ["Se", "8e", 0.3623, 0, 0]], "relaxed_in": "r²SCAN+rVV10", "starting_structure": "a calculated one, made by putting other elements into a structure from the Materials Project or the Crystallography Open Database and relaxing it with the learned potential PET-OMat"}, "ground_state": {"method": "r²SCAN+rVV10", "program": "our DFT code", "energy_above_hull_meV_per_atom": 0, "magnetic_order": "none"}, "notes_on_the_results": {"notes": ["Part of Hf 5d lies far down, among the s bands, which pull its lower mark down to −9.5 eV, and can pull its centre too, which comes out at −2.59 eV, so neither is given as a value.", "The highest energy at which Cs 5p holds most of the states is −7.93 eV, and the next band begins 3.80 eV above that."]}, "run_times": {"this_property": ["Our DFT code, r²SCAN+rVV10 single point with density of states (12 atoms, 4×4×4 k-mesh, 8×8×8 k-mesh for the density of states): 74 s on 16 vCPUs (Intel Xeon)."]}}